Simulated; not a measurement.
{"series": "K in the voids of amorphous alloys that are about half Co", "what_changes": "the other metal", "about": "These values are gathered from the members' own records, and the series may have further members that aren't given here. A pair of members is compared in the methods that have both. The methods disagree on it if two put it in opposite orders, each by more than any stated margin, and it's otherwise too close to tell if one is within that margin. Signs are counted likewise. A percentage is null where the mean size is within the margin. Agreement between methods doesn't show that they're right.", "quantities": [{"quantity": "the mean solution energy of an extra atom that was put into a void, against its element, in eV", "methods_and_checks": ["Plane-wave PAW DFT, on paths that a learned potential proposed, in cells of 100 to 120 atoms that learned potentials quenched. The other methods are single points on them, and PBEsol's and RPBE's are scaled to their own volumes. This missed its check. In 16 scored cases in glasses of metals alone, the main method's mean barrier was on average 48% from the measured activation energy of diffusion (Hahn et al., 1987; Dörner and Mehrer, 1991; Sharma et al., 1994; Faupel et al., 2003; Rigoni et al., 2024), and too low in all, where our mark was 20%. So these single hops' barriers and rates shouldn't be taken for those of long-range diffusion. Changes between guests in one glass were off by a mean of 0.18 eV, or 65% of their measured size, and 8 of the 8 over 0.3 eV had the right sign. Ag's mean barrier in CuZr was 32% over a doubtful measurement that we had set aside beforehand. No solution energy was checked. Sites differ, so in nitrides and carbides a case's mean solution energy has a standard error of about 0.24 eV (34% of its typical size), and its mean barrier one of 0.23 eV (18%). In other hosts those are 0.16 eV (26%) and 0.18 eV (16%)."], "members": [{"member": "amorphous Co₅₀Ti₅₀"}, {"member": "amorphous Co₅₀Zr₅₀"}, {"member": "amorphous Co₅₀Ta₅₀"}, {"member": "amorphous Co₅₅W₄₅"}]}, {"quantity": "the mean barrier of the lowest single hop that was found from where it came to rest, in eV", "methods_and_checks": ["Plane-wave PAW DFT, on paths that a learned potential proposed, in cells of 100 to 120 atoms that learned potentials quenched. The other methods are single points on them, and PBEsol's and RPBE's are scaled to their own volumes. This missed its check. In 16 scored cases in glasses of metals alone, the main method's mean barrier was on average 48% from the measured activation energy of diffusion (Hahn et al., 1987; Dörner and Mehrer, 1991; Sharma et al., 1994; Faupel et al., 2003; Rigoni et al., 2024), and too low in all, where our mark was 20%. So these single hops' barriers and rates shouldn't be taken for those of long-range diffusion. Changes between guests in one glass were off by a mean of 0.18 eV, or 65% of their measured size, and 8 of the 8 over 0.3 eV had the right sign. Ag's mean barrier in CuZr was 32% over a doubtful measurement that we had set aside beforehand. No solution energy was checked. Sites differ, so in nitrides and carbides a case's mean solution energy has a standard error of about 0.24 eV (34% of its typical size), and its mean barrier one of 0.23 eV (18%). In other hosts those are 0.16 eV (26%) and 0.18 eV (16%)."], "members": [{"member": "amorphous Co₅₀Ti₅₀"}, {"member": "amorphous Co₅₀Zr₅₀"}, {"member": "amorphous Co₅₀Ta₅₀"}, {"member": "amorphous Co₅₅W₄₅"}]}, {"quantity": "the mean energy at that hop's top, against the guest's element, in eV", "methods_and_checks": ["Plane-wave PAW DFT, on paths that a learned potential proposed, in cells of 100 to 120 atoms that learned potentials quenched. The other methods are single points on them, and PBEsol's and RPBE's are scaled to their own volumes. This missed its check. In 16 scored cases in glasses of metals alone, the main method's mean barrier was on average 48% from the measured activation energy of diffusion (Hahn et al., 1987; Dörner and Mehrer, 1991; Sharma et al., 1994; Faupel et al., 2003; Rigoni et al., 2024), and too low in all, where our mark was 20%. So these single hops' barriers and rates shouldn't be taken for those of long-range diffusion. Changes between guests in one glass were off by a mean of 0.18 eV, or 65% of their measured size, and 8 of the 8 over 0.3 eV had the right sign. Ag's mean barrier in CuZr was 32% over a doubtful measurement that we had set aside beforehand. No solution energy was checked. Sites differ, so in nitrides and carbides a case's mean solution energy has a standard error of about 0.24 eV (34% of its typical size), and its mean barrier one of 0.23 eV (18%). In other hosts those are 0.16 eV (26%) and 0.18 eV (16%)."], "members": [{"member": "amorphous Co₅₀Ti₅₀"}, {"member": "amorphous Co₅₀Zr₅₀"}, {"member": "amorphous Co₅₀Ta₅₀"}, {"member": "amorphous Co₅₅W₄₅"}]}]}